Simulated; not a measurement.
{"material": "amorphous Ti₀.₇Mg₀.₃O₁.₇ on Ge", "family": "amorphous insulators on silicon, germanium and other cubic channels", "design": {"channel": "Ge", "host": "Ti", "guest": "Mg", "share": 0.3, "nitrogen": 0}, "what": "one cell of amorphous Ti₀.₇Mg₀.₃O₁.₇", "formula": "Mg12Ti28O68", "method": "Quenched from the melt with the learned potential PET-MAD, which also gave the vibrations, and relaxed with its cell in r²SCAN (our DFT code). The gap with vibrations is from one snapshot, so its difference from the gap at rest is noisy. A gap is at Γ. It passes over one filled level for every 20 anions, and up to as many empty ones that are spread over fewer than ten atoms. The number of empty levels that are passed over is 0 in r²SCAN, 0 in HSE06, and in dielectric-dependent PBE0 0 at rest and 2 in the snapshot. So those four gaps may not all end on the same level. With no empty level passed over in each, and the same filled ones, the gaps would be 3.43, 4.66, 5.29 and 4.84 eV. Our DFT code is version 0.2.0, and VASP is version 6.6.1, in our patched build r10. PET-MAD gives forces in two ways, as the gradient of its energy and by a quicker direct prediction, which needn't agree with it. This cell was quenched with the gradient, and the glasses in the method's own check against measurements with the direct forces. The optical permittivity is from r²SCAN in VASP.", "check_against_measurements": {"summary": "This method failed its check, against internal photoemission from one group on 12 channels and photoemission from seven groups on silicon. Between channels, a change in the insulator's conduction edge over the channel's valence edge was 0.68 eV off (root mean square), where 0.5 was allowed and predicting no change gives 0.70. A change of insulator was 0.69 eV off for electrons, against 0.64, and 0.87 for holes, against 0.92. Without silica, both were about twice as far off as predicting no change. Against internal photoemission, the conduction edges of insulators other than silica lay 0.5 eV too low on silicon, on average, and 0.5 eV too high on germanium. Barriers for holes were 0.7 eV too high on average, and Al₂O₃'s and HfO₂'s on silicon 0.9 to 2.3 eV too high. Nine of the alloy channels weren't compared, SiGe among them. The channel's gap, which the barrier for electrons subtracts, is unchecked, as are the density, the permittivity and the bonds.", "properties": {}}, "caveats": ["By our own rule, a cell is partly crystallised if its cations' strongest Bragg peak is over half a perfect crystal's. Glassy ones have 0.15 to 0.4 of it, and some lie between.", "The hybrid's gaps of these glasses can miss those of real films by about 2 eV either way. Silica's is 9.9 eV against a measured 8.9 (Afanas'ev and Stesmans, 2000)."], "quench_ps": 14.7, "partly_crystallised": false, "density_g_cm3": 3.41, "optical_permittivity_zz": 4.227, "gap_ev": {"r2scan": 3.431, "hse06": 4.658, "dielectric_dependent_pbe0": 5.293, "dielectric_dependent_pbe0_with_vibrations": 4.976}, "cations": {"Mg": {"anions_around": 5.333, "median_bond_angstrom": 2.064}, "Ti": {"anions_around": 5.571, "median_bond_angstrom": 1.923}}, "largest_force_left_ev_angstrom": 0.023, "structure_from_learned_potential": {"lattice_angstrom": [[10.963, 0.0, 0.0], [0.0, 10.963, 0.0], [0.0, 0.0, 10.963]], "sites_fractional": [["Ti", 0.7791, 0.535, 0.5621], ["Mg", 0.8501, 0.1874, 0.1743], ["Ti", 0.9115, 0.2625, 0.4419], ["O", 0.3062, 0.3892, 0.6721], ["Mg", 0.3078, 0.0517, 0.8521], ["O", 0.399, 0.8582, 0.6101], ["Mg", 0.5781, 0.8623, 0.172], ["Ti", 0.2615, 0.8562, 0.4875], ["O", 0.7217, 0.7985, 0.7408], ["O", 0.9076, 0.0771, 0.3141], ["O", 0.8372, 0.3276, 0.3038], ["Ti", 0.9913, 0.6992, 0.0203], ["O", 0.4648, 0.0024, 0.1848], ["O", 0.1375, 0.5324, 0.5498], ["O", 0.7322, 0.8764, 0.2695], ["O", 0.8152, 0.9317, 0.5065], ["Ti", 0.7822, 0.9363, 0.6722], ["O", 0.0727, 0.1817, 0.1414], ["Mg", 0.5568, 0.112, 0.0718], ["Ti", 0.3153, 0.5531, 0.5654], ["Mg", 0.9932, 0.8612, 0.5245], ["Ti", 0.6691, 0.2671, 0.6339], ["O", 0.0689, 0.2055, 0.421], ["O", 0.9297, 0.6134, 0.6327], ["Ti", 0.2423, 0.2352, 0.115], ["O", 0.9406, 0.7732, 0.1643], ["O", 0.1086, 0.9427, 0.4046], ["Mg", 0.8573, 0.6902, 0.7873], ["Ti", 0.5968, 0.55, 0.1613], ["O", 0.3652, 0.5326, 0.1907], ["O", 0.1733, 0.6744, 0.1441], ["O", 0.6689, 0.6624, 0.5427], ["O", 0.8743, 0.06, 0.0475], ["O", 0.943, 0.8897, 0.7026], ["O", 0.1558, 0.8406, 0.6149], ["Ti", 0.8026, 0.1667, 0.8976], ["O", 0.7639, 0.1852, 0.4968], ["Ti", 0.3572, 0.7593, 0.7432], ["O", 0.298, 0.6922, 0.4743], ["Ti", 0.0815, 0.0807, 0.3098], ["Ti", 0.512, 0.3435, 0.9471], ["O", 0.4522, 0.613, 0.6548], ["O", 0.2485, 0.3395, 0.2441], ["O", 0.1843, 0.3631, 0.0125], ["O", 0.0422, 0.6946, 0.8351], ["Ti", 0.4062, 0.2568, 0.6889], ["Ti", 0.0444, 0.0652, 0.9975], ["O", 0.8425, 0.7173, 0.9628], ["O", 0.0194, 0.8889, 0.9578], ["O", 0.3592, 0.0912, 0.6837], ["O", 0.72, 0.5569, 0.7391], ["Ti", 0.6079, 0.6665, 0.6953], ["O", 0.4298, 0.2593, 0.0711], ["O", 0.5943, 0.4663, 0.0186], ["O", 0.786, 0.2473, 0.7487], ["O", 0.8647, 0.3436, 0.0768], ["O", 0.5707, 0.0115, 0.4243], ["O", 0.5751, 0.4357, 0.277], ["O", 0.4689, 0.241, 0.3356], ["O", 0.2643, 0.8602, 0.8322], ["O", 0.3904, 0.4685, 0.9085], ["Ti", 0.7399, 0.0163, 0.3596], ["O", 0.246, 0.0783, 0.0203], ["O", 0.2696, 0.1034, 0.2554], ["Ti", 0.3358, 0.7092, 0.1812], ["Ti", 0.5982, 0.9242, 0.865], ["Ti", 0.2608, 0.3985, 0.8483], ["O", 0.4853, 0.0277, 0.9058], ["O", 0.7628, 0.5786, 0.1816], ["O", 0.6722, 0.4013, 0.5407], ["O", 0.833, 0.5731, 0.4062], ["O", 0.6554, 0.9068, 0.0198], ["O", 0.5077, 0.775, 0.8195], ["Mg", 0.8317, 0.8849, 0.0556], ["Ti", 0.0913, 0.885, 0.7992], ["Ti", 0.2802, 0.9608, 0.1423], ["Ti", 0.4001, 0.4012, 0.2972], ["O", 0.0857, 0.4429, 0.8083], ["O", 0.9244, 0.4017, 0.5249], ["O", 0.6596, 0.2206, 0.9714], ["O", 0.2476, 0.6216, 0.7341], ["O", 0.3308, 0.2464, 0.849], ["O", 0.7648, 0.0166, 0.8318], ["O", 0.1176, 0.0431, 0.8283], ["O", 0.9964, 0.5306, 0.0589], ["O", 0.3511, 0.8261, 0.0653], ["Ti", 0.4755, 0.0172, 0.5829], ["Mg", 0.8295, 0.7225, 0.3012], ["Mg", 0.6529, 0.2887, 0.3537], ["Ti", 0.0832, 0.5772, 0.7154], ["O", 0.0334, 0.4865, 0.2899], ["O", 0.5215, 0.1974, 0.5718], ["O", 0.2881, 0.8334, 0.2887], ["O", 0.5239, 0.6988, 0.1895], ["O", 0.6086, 0.9868, 0.6766], ["O", 0.1124, 0.955, 0.1637], ["Mg", 0.1704, 0.4934, 0.1584], ["Mg", 0.005, 0.3716, 0.959], ["O", 0.3439, 0.0134, 0.4574], ["O", 0.5474, 0.3126, 0.7678], ["Mg", 0.0932, 0.8008, 0.2616], ["Ti", 0.8856, 0.4606, 0.1871], ["Ti", 0.4341, 0.0822, 0.3319], ["Ti", 0.0061, 0.5559, 0.4398], ["O", 0.0069, 0.7217, 0.4033], ["O", 0.6836, 0.1322, 0.2436], ["O", 0.9731, 0.2011, 0.9086], ["O", 0.3759, 0.4537, 0.4469]]}, "structure_after_r2scan": {"lattice_angstrom": [[10.845, 0.161, 0.022], [0.161, 11.101, 0.069], [0.022, 0.069, 11.005]], "sites_fractional": [["Ti", 0.7807, 0.5372, 0.569], ["Mg", 0.8529, 0.1874, 0.1725], ["Ti", 0.9089, 0.2711, 0.45], ["O", 0.3089, 0.3945, 0.6771], ["Mg", 0.3034, 0.0518, 0.8487], ["O", 0.4062, 0.8604, 0.6039], ["Mg", 0.5754, 0.8552, 0.1652], ["Ti", 0.2667, 0.8559, 0.4844], ["O", 0.7269, 0.8003, 0.7398], ["O", 0.9076, 0.0628, 0.3049], ["O", 0.8381, 0.3277, 0.3071], ["Ti", 0.993, 0.6978, 0.0237], ["O", 0.4664, 0.9997, 0.183], ["O", 0.14, 0.537, 0.5526], ["O", 0.7251, 0.8724, 0.2691], ["O", 0.8155, 0.9343, 0.5034], ["Ti", 0.7826, 0.9368, 0.6699], ["O", 0.0687, 0.181, 0.146], ["Mg", 0.564, 0.1037, 0.0674], ["Ti", 0.3199, 0.554, 0.5696], ["Mg", 0.9971, 0.8616, 0.5228], ["Ti", 0.6667, 0.2686, 0.6353], ["O", 0.0598, 0.1995, 0.4205], ["O", 0.9293, 0.6173, 0.6376], ["Ti", 0.2359, 0.2331, 0.1187], ["O", 0.9394, 0.774, 0.1652], ["O", 0.1122, 0.9395, 0.4029], ["Mg", 0.8546, 0.6852, 0.795], ["Ti", 0.5982, 0.5445, 0.163], ["O", 0.3586, 0.5335, 0.1974], ["O", 0.1715, 0.6776, 0.1334], ["O", 0.6687, 0.6664, 0.5454], ["O", 0.8747, 0.0597, 0.0454], ["O", 0.9483, 0.8971, 0.6978], ["O", 0.1644, 0.841, 0.6152], ["Ti", 0.8057, 0.1624, 0.8936], ["O", 0.7617, 0.1931, 0.4952], ["Ti", 0.354, 0.7642, 0.7345], ["O", 0.3043, 0.6929, 0.4787], ["Ti", 0.0775, 0.0774, 0.3092], ["Ti", 0.5163, 0.3401, 0.952], ["O", 0.4545, 0.6149, 0.6599], ["O", 0.2496, 0.3379, 0.2427], ["O", 0.1802, 0.361, 0.0155], ["O", 0.0409, 0.6976, 0.8366], ["Ti", 0.4021, 0.2544, 0.6906], ["Ti", 0.046, 0.0613, 0.9981], ["O", 0.8411, 0.7192, 0.9671], ["O", 0.0185, 0.8882, 0.9596], ["O", 0.3559, 0.091, 0.6793], ["O", 0.7213, 0.5621, 0.7447], ["Ti", 0.6081, 0.673, 0.697], ["O", 0.4324, 0.2525, 0.0659], ["O", 0.5971, 0.4619, 0.0236], ["O", 0.788, 0.2436, 0.7452], ["O", 0.8666, 0.3477, 0.0829], ["O", 0.5731, 0.0176, 0.4236], ["O", 0.5741, 0.4315, 0.2799], ["O", 0.4664, 0.2397, 0.3329], ["O", 0.2651, 0.8631, 0.8309], ["O", 0.3887, 0.4573, 0.9117], ["Ti", 0.7405, 0.0098, 0.3541], ["O", 0.2449, 0.0789, 0.0196], ["O", 0.2681, 0.1016, 0.2534], ["Ti", 0.3348, 0.7082, 0.1747], ["Ti", 0.5972, 0.9263, 0.8614], ["Ti", 0.2566, 0.3934, 0.8509], ["O", 0.4838, 0.0316, 0.9009], ["O", 0.7626, 0.5773, 0.1868], ["O", 0.6724, 0.4092, 0.556], ["O", 0.8345, 0.5791, 0.4111], ["O", 0.6548, 0.9128, 0.0189], ["O", 0.5065, 0.7828, 0.8146], ["Mg", 0.8337, 0.8872, 0.0503], ["Ti", 0.0895, 0.8834, 0.8016], ["Ti", 0.2831, 0.9615, 0.1398], ["Ti", 0.3983, 0.4012, 0.3014], ["O", 0.0832, 0.4472, 0.8108], ["O", 0.9266, 0.4087, 0.5296], ["O", 0.6666, 0.2179, 0.973], ["O", 0.2469, 0.628, 0.7323], ["O", 0.3138, 0.2395, 0.8436], ["O", 0.766, 0.0141, 0.8299], ["O", 0.1122, 0.0403, 0.8318], ["O", 0.9968, 0.5314, 0.0617], ["O", 0.3538, 0.8294, 0.0625], ["Ti", 0.4751, 0.0213, 0.5785], ["Mg", 0.8281, 0.7214, 0.2999], ["Mg", 0.6519, 0.2786, 0.3484], ["Ti", 0.0842, 0.5806, 0.7163], ["O", 0.0366, 0.4898, 0.2922], ["O", 0.5191, 0.2009, 0.5714], ["O", 0.2898, 0.8267, 0.2847], ["O", 0.5221, 0.6935, 0.181], ["O", 0.6073, 0.9871, 0.6767], ["O", 0.1129, 0.9554, 0.1611], ["Mg", 0.1717, 0.4953, 0.1563], ["Mg", 0.0011, 0.3728, 0.9601], ["O", 0.346, 0.0122, 0.4519], ["O", 0.5426, 0.3025, 0.7728], ["Mg", 0.0928, 0.8028, 0.2585], ["Ti", 0.8886, 0.46, 0.1921], ["Ti", 0.4346, 0.0828, 0.3267], ["Ti", 0.008, 0.5598, 0.4406], ["O", 0.0105, 0.7232, 0.4031], ["O", 0.6853, 0.1314, 0.2401], ["O", 0.9731, 0.2038, 0.913], ["O", 0.3754, 0.4518, 0.4508]]}, "run_times": ["r²SCAN and HSE06 on the channel's crystal in our DFT code (8 atoms): 44 s on 16 vCPUs (Intel Xeon).", "melt and quench of the insulator on the channel with PET-MAD, 10 runs (239 atoms): 618 to 2,309 s each on 16 vCPUs (AMD EPYC, Intel Xeon).", "r²SCAN relaxation of the stack in our DFT code, 10 runs (239 atoms): 233 to 560 s each on 16 vCPUs (AMD EPYC, Intel Xeon).", "melt, quench and vibrations of the glass with PET-MAD, on its energy's gradient, 6 runs (108 atoms): 3,245 to 3,509 s each on 4 vCPUs (AMD EPYC).", "r²SCAN relaxation of the glass in our DFT code, 6 runs (108 atoms): 197 to 455 s each on 16 vCPUs (AMD EPYC).", "levels of the glass in our DFT code, once with HSE06 and twice with dielectric-dependent PBE0, 6 runs (108 atoms): 265 to 633 s each on 16 vCPUs (AMD EPYC, Intel Xeon)."]}